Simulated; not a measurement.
{"formula": "K3Cr(CN)6", "space_group": "P2_1/c", "property": "effective masses", "method": {"name": "r²SCAN without spin–orbit coupling or phonons, as the bare bands' conductivity masses, averaged over each edge's carriers at 300 K", "program": "The DFT code and BoltzTraP2 26.3.1"}, "notes": ["A carrier's mass is the harmonic mean over directions.", "The distance to the next band is the least at one k-point, among the states within 0.1 eV of the edge.", "A density-of-states mass is that of one band with both spins which would hold as many carriers.", "The moments are held in their order, which a real crystal may have lost at 300 K. Another order, even of nearly the same energy, can halve or double a heavy mass.", "Values are capped at 50 mₑ. A heavier mass is only rough, and the interpolation's noise can make it far too light.", "The remaining notes are on the crystal's structure and ground state.", "r²SCAN can choose the wrong magnetic order, or give one to a crystal that really has none."], "caution": "Some of these results are doubtful; see the notes after them.", "values": {"electron_mass_mₑ": 3.6, "electron_masses_by_direction_mₑ": {"along a": 2.0, "along b": 5.5, "normal to the ab plane": 5.8}, "electron_density_of_states_mass_mₑ": 1.9, "effective_density_of_conduction_states_at_300_K_per_cm3": 6.7e+19, "conduction_bottom_at": "Γ", "distance_to_the_next_conduction_band_of_its_spin_eV": 0.0, "distance_to_the_conduction_bottom_of_the_other_spin_eV": 2.09, "hole_mass_mₑ": 35, "hole_masses_by_direction_mₑ": {"at 3° from the normal to the ab plane": 22, "at 3° from a": 30, "along b": "over 50"}, "hole_density_of_states_mass_mₑ": 14, "effective_density_of_valence_states_at_300_K_per_cm3": 1.3e+21, "valence_top_at": "Γ", "distance_to_the_next_valence_band_of_its_spin_eV": 0.0, "distance_to_the_valence_top_of_the_other_spin_eV": 1.17}, "structure": {"cell": {"a": 8.455, "b": 13.637, "c": 13.535, "beta": 128.56}, "sites": [["K", "4e", 0.107, 0.2394, 0.4799], ["K", "4e", 0.1458, 0.0025, 0.7717], ["K", "4e", 0.3341, 0.5009, 0.7101], ["Cr", "4e", 0.3951, 0.7434, 0.019], ["C", "4e", 0.167, 0.6599, 0.4639], ["C", "4e", 0.22, 0.6815, 0.8422], ["C", "4e", 0.2859, 0.6491, 0.0817], ["C", "4e", 0.373, 0.1473, 0.4188], ["C", "4e", 0.4344, 0.1893, 0.8082], ["C", "4e", 0.4868, 0.1562, 0.033], ["N", "4e", 0.0392, 0.6055, 0.4365], ["N", "4e", 0.1202, 0.6461, 0.7421], ["N", "4e", 0.2261, 0.6001, 0.1225], ["N", "4e", 0.2363, 0.0954, 0.3796], ["N", "4e", 0.3414, 0.146, 0.7134], ["N", "4e", 0.4156, 0.0979, 0.0577]], "relaxed_in": "r²SCAN", "starting_structure": "a measured one from the Crystallography Open Database"}, "ground_state": {"method": "r²SCAN", "program": "dft", "energy_above_hull_meV_per_atom": 158, "magnetic_order": "ferromagnetic", "kind_of_order_is_decided_in_this_method": false}, "notes_on_the_results": {"notes": ["Holes, whose edge lies at Γ: 21.5 mₑ at 3° from the normal to the ab plane, 29.7 at 3° from a and 160 along b, with a harmonic mean of 34.7. Their density-of-states mass, that of one band with both spins which would hold as many carriers as all their valleys do, is 13.6 mₑ. Two bands of one spin meet at the edge, to within 5 meV. The other spin's edge lies about 1.17 eV lower.", "The interpolation failed our checks on a uniform k-mesh of 48 points, so these masses are from one of 120, with any finer points near the band edges.", "A check of the slopes at some points suggests that the interpolation makes the holes about 11% too heavy.", "The remaining notes are on the crystal's structure and ground state.", "The crystal's relaxation began in space group P-1 with 64 atoms in the primitive cell, and ended within 0.03 Å of the higher symmetry of space group P2_1/c.", "The magnetic order is undecided, since the lowest states are too close to rank with confidence.", "Without a U, the gap in r²SCAN of a compound with moments on an open d shell can be several times too narrow."], "on_the_method": {"known_error": "We have no test on magnets or on bands as narrow as its electrons' and holes', whose masses depend strongly on the functional, and whose real carriers often hop as small polarons."}}, "run_times": {"this_property": ["r²SCAN single point with band energies, 19 runs (64 atoms, 36 k-points, spin-polarised): from 1.9 min (bands at 1 k-point) to 11 min (bands at 160 k-points) on 16 vCPUs, summing to 2.0 h.", "BoltzTraP2, band interpolation and Boltzmann transport, 2 runs (64 atoms, 24 bands): 4 s (217 irreducible k-points) and 8 s (1,100 irreducible k-points) on 4 vCPUs (AMD EPYC).", "Together these used 32 vCPU-hours."]}}